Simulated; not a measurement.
{"formula": "SrHfZn4", "space_group": "P6/mmm", "property": "relaxed structure and formation energy", "method": {"name": "r²SCAN", "program": "dft", "known_error": "On alloys and other crystals with few anions or none in our tests, it missed measured formation enthalpies by 0.05 eV per atom and volumes by 1.5% on average. Its competing phases and elements may have used any of our builds. Put on one zero, their energies agreed within 0.13 meV per atom in nine of ten, but about one magnetic run in fifty ended in another state."}, "notes": ["A learned potential took the relaxation's first steps, and DFT finished it. No distortion of lower symmetry was looked for, except any that an order of spins or orbitals brings, so the crystal may be unstable against one.", "The values with spin–orbit coupling rest on a further run, with no atom moved. All the others leave it out.", "The hull is built from a list of measured and predicted phases of these elements, in the same method. Most of those were relaxed by a learned potential and then loosely by DFT, which in a few left the potential's cell as it was.", "In our tests the cohesive energies of 22 transition metals missed by 0.4 eV per atom on average, and a compound carries its elements' errors in proportion.", "The states at the Fermi level are averaged over about 0.1 eV.", "The formation energy is relative to fcc Sr (ferromagnetic in r²SCAN, unlike the real metal; the moments lower that metal by about 8 meV per Sr atom), hcp Hf and hcp Zn.", "Our list of phases has no other structure of this formula, so none was compared."], "structure": {"cell": {"a": 4.357, "c": 7.459}, "sites": [["Sr", "1a", 0, 0, 0], ["Hf", "1b", 0, 0, 0.5], ["Zn", "4h", "1/3", "2/3", 0.3146]], "relaxed_in": "r²SCAN", "before_relaxation": {"source": "a guess, made by putting other elements into another crystal's structure, and relaxing or resizing it with learned potentials", "space_group": "P6/mmm", "cell": {"a": 4.362, "c": 7.424}, "sites": [["Sr", "1a", 0, 0, 0], ["Hf", "1b", 0, 0, 0.5], ["Zn", "4h", "1/3", "2/3", 0.3133]]}}, "values": {"formation_energy_eV_per_atom": -0.298, "energy_above_hull_meV_per_atom": 0, "cohesive_energy_eV_per_atom": 2.64, "band_gap_eV": 0.0, "states_at_fermi_level_per_eV_per_atom": 0.37, "unenhanced_sommerfeld_coefficient_mJ_per_K2_per_mol_of_atoms": 0.88, "density_g_per_cm3": 7.14, "volume_Å3_per_atom": 20.44, "magnetic_order": "none", "formation_energy_with_spin_orbit_eV_per_atom": -0.296, "band_gap_with_spin_orbit_eV": 0.0, "states_at_fermi_level_with_spin_orbit_per_eV_per_atom": 0.37, "dimensions_of_bonding": 3, "is_polar": false, "nearest_neighbours_Å": {"Zn–Zn": 2.52, "Hf–Zn": 2.87, "Sr–Zn": 3.44}, "neighbours": {"Sr": "12 Zn at 3.44 Å and 2 Hf at 3.73 Å", "Hf": "12 Zn at 2.87 Å and 2 Sr at 3.73 Å", "Zn": "4 Zn (3 at 2.52 and 1 at 2.77 Å), 3 Hf at 2.87 Å and 3 Sr at 3.44 Å"}, "lowest_mixture_of_other_formulas": [{"formula": "HfZn2", "space_group": "Fd-3m", "share_of_atoms": 0.5, "formation_energy_eV_per_atom": -0.288, "structure_is_from": "the Materials Project"}, {"formula": "SrZn2", "space_group": "Imma", "share_of_atoms": 0.5, "formation_energy_eV_per_atom": -0.246, "structure_is_from": "the Materials Project"}], "energy_above_that_mixture_meV_per_atom": -31}, "notes_on_the_results": {"notes": ["The relaxed crystal is itself among the listed phases, one built by analogy with a form of SrTmZn₄.", "No lower state came from starting with parallel or opposed spins."]}, "run_times": {"relaxation_and_ground_state": ["The learned potential PET-MAD, first guess at the structure, which DFT may not use (6 atoms): 15 s on 4 vCPUs (AMD EPYC).", "r²SCAN single point, 10 runs: from 7 s (6 atoms, 8×8×8 k-mesh, light settings) to 18 s (12 atoms, 160 k-points, spin-polarised, light settings) on 4 vCPUs (AMD EPYC), summing to 1.7 min.", "r²SCAN single point (12 atoms, 256 k-points, spin-polarised, light settings): 10 s on 16 vCPUs (AMD EPYC).", "r²SCAN relaxation (6 atoms, 405 k-points, 5 steps): 14 s on 4 vCPUs (AMD EPYC).", "r²SCAN single point with band energies (6 atoms, 486 k-points, bands at 155 k-points): 14 s on 4 vCPUs (AMD EPYC).", "r²SCAN single point with density of states (6 atoms, 196 k-points, 1,568-point k-mesh for the density of states): 10 s on 4 vCPUs (AMD EPYC).", "r²SCAN+SOC single point with density of states (6 atoms, 196 k-points, 1,568-point k-mesh for the density of states): 12 s on 16 vCPUs (AMD EPYC).", "Together these used 16 vCPU-minutes."]}}